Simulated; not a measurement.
{"formula": "Sr2RhPtN", "space_group": "P4/mmm", "property": "electric field gradients and quadrupole couplings", "method": {"name": "r²SCAN", "program": "dft", "known_error": "In our tests on 74 crystals, none a known magnet or with a U, 83 quadrupole couplings lay typically 10% from the measured ones, but small ones can be far off, and in four salts with nearly degenerate d orbitals Fe's Mössbauer splittings were mostly 1.6 to 3 times too large."}, "notes": ["The gradients are for atoms at rest. Vzz is the tensor's principal value of largest size. A coupling is the size of eQVzz/h, for the isotope's tabulated quadrupole moment Q (Stone, IAEA, INDC(NDS)-0833, 2021).", "Spin–orbit coupling is left out, which can move the gradients at and beside Pt. In our tests it moved some heavy elements' by next to nothing, and Bi's in Bi₂Se₃ by over half."], "caution": "Some of these results are doubtful; see the notes after them.", "structure": {"cell": {"a": 5.341, "c": 3.735}, "sites": [["Sr", "2e", 0, 0.5, 0.5], ["Rh", "1a", 0, 0, 0], ["Pt", "1c", 0.5, 0.5, 0], ["N", "1b", 0, 0, 0.5]], "relaxed_in": "r²SCAN", "starting_structure": "a calculated one from the Alexandria database"}, "values": {"sites": {"Sr": {"Vzz_1e21_V_per_m2": -7.34, "asymmetry": 0.11, "isotope": "87Sr", "quadrupole_coupling_size_MHz": 54.1, "highest_NQR_line_MHz": 9.01}, "Rh": {"Vzz_1e21_V_per_m2": -16.3, "asymmetry": 0.0}, "Pt": {"Vzz_1e21_V_per_m2": null}, "N": {"Vzz_1e21_V_per_m2": -4.71, "asymmetry": 0.0, "Vzz_axis": "along c (towards a neighbouring Rh)", "isotope": "14N", "quadrupole_coupling_size_MHz": 2.33, "highest_NQR_line_MHz": 1.75}}}, "ground_state": {"method": "r²SCAN", "program": "dft", "energy_above_hull_meV_per_atom": 71, "magnetic_order": "antiferromagnetic", "kind_of_order_is_decided_in_this_method": false}, "notes_on_the_results": {"notes": ["The run for the nuclei lost most of the crystal's weak moments, so its values aren't those of the magnetic state.", "In 10²¹ V/m², Vzz comes out as +0.11 (asymmetry 0.00) at Pt. That isn't given as a value, since it's what is left of large parts that cancel, on which our codes have disagreed.", "By Löwdin's projections, N's p orbital along the axis of Vzz holds 1.45 electrons, and the two across it 1.31 each on average. These counts move charge from anions to cations, so they compare only between sites with like neighbours, and to about 0.03 electron. In our tests an imbalance of under 0.2 electron followed the gradient poorly.", "At Sr and Rh, a coarser mesh of k-points may change the gradient by up to a quarter, or by 0.04 × 10²¹ V/m² where it is small.", "The remaining notes are on the crystal's structure and ground state.", "The magnetic order is undecided, since the lowest states are too close to rank with confidence. Only some starts reach its moments, and DFT often gives such a metal moments that the real one lacks, so this one's may not be real."]}, "run_times": {"this_property": ["r²SCAN single point with electric field gradients, 2 runs (10 atoms, spin-polarised): 32 s (864 k-points) and 33 s (1,936 k-points) on 16 vCPUs (AMD EPYC).", "r²SCAN single point (10 atoms, 400 k-points, spin-polarised): 50 s on 4 vCPUs (AMD EPYC).", "Together these used 21 vCPU-minutes."]}}